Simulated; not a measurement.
{"formula": "Ca3Mg2Fe(CO3)6", "space_group": "P-1", "property": "electronic permittivity and Born charges", "method": {"name": "HSE06 perturbation theory, with the ions held, on the structure from r²SCAN+U (U = 2.5 eV on Fe), in its magnetic order", "program": "dft", "known_error": "In our tests of HSE06 on 15 magnetic insulators, beside four in which it gave no value or didn't finish, the electronic permittivity was typically 6% from the measured one, and no crystal's mean error was much over 10%, except in two compounds of Eu, whose values were 20 and 51% too high."}, "notes": ["The indices and the reflectance, at normal incidence, hold well below the gap and above the vibrations, and the polarisability is by Clausius and Mossotti's relation. A single permittivity is a mean over directions, and the single index and the reflectance follow from the mean electronic permittivity. The principal indices are listed lowest first, and the birefringence is their spread.", "Tensors have x along a and y in the plane of a and b, and a Born tensor is that of the atom at its site's listed position, with a row for each direction of the field. An element's sites are numbered in the structure's order.", "The structure's stability wasn't tested in HSE06.", "The remaining notes are on the crystal's structure and ground state.", "In our tests on oxides, the gap in r²SCAN with a U missed measured ones by 0.5 eV on average, and was about as often too wide as too narrow.", "r²SCAN+U can choose the wrong magnetic order, or give one to a crystal that really has none."], "values": {"electronic_permittivity": 2.67, "refractive_index": 1.64, "principal_refractive_indices": [1.515, 1.691, 1.693], "birefringence": 0.178, "reflectance_below_the_gap": 0.058, "electronic_polarisability_Å3_per_formula_unit": 27.6, "electronic_permittivity_tensor": [[2.86, 0, 0], [0, 2.33, 0.14], [0, 0.14, 2.83]], "born_charges_e": [{"site": "Ca1", "mean": 2.47, "tensor": [[2.45, 0.05, 0.18], [-0.05, 2.4, 0.01], [-0.2, -0.01, 2.56]]}, {"site": "Ca2", "mean": 2.45, "tensor": [[2.46, 0.04, 0.18], [-0.05, 2.48, -0.01], [-0.17, 0.01, 2.42]]}, {"site": "Mg", "mean": 2.29, "tensor": [[2.37, -0.06, -0.24], [0.06, 2.09, 0.09], [0.25, 0.1, 2.4]]}, {"site": "Fe", "mean": 2.36, "tensor": [[2.54, -0.2, -0.3], [-0.04, 2.23, 0.13], [0.15, 0.13, 2.31]]}, {"site": "C1", "mean": 2.29, "tensor": [[3.11, -0.05, -0.03], [0, 0.65, 0.69], [-0.04, 0.83, 3.1]]}, {"site": "C2", "mean": 2.28, "tensor": [[3.14, 0, -0.06], [0.02, 0.63, 0.66], [0.04, 0.67, 3.06]]}, {"site": "C3", "mean": 2.3, "tensor": [[3.39, 0.03, 0.14], [-0.1, 0.56, 0.66], [-0.04, 0.53, 2.97]]}, {"site": "O1", "mean": -1.56, "tensor": [[-1.4, 0.35, 0.4], [0.28, -0.97, -0.25], [0.43, -0.32, -2.3]]}, {"site": "O2", "mean": -1.61, "tensor": [[-2.68, 0.09, 0.14], [0.09, -1.06, -0.29], [0.15, -0.3, -1.1]]}, {"site": "O3", "mean": -1.55, "tensor": [[-1.63, -0.24, -0.51], [-0.27, -0.92, -0.22], [-0.58, -0.16, -2.1]]}, {"site": "O4", "mean": -1.57, "tensor": [[-1.62, -0.25, -0.52], [-0.27, -0.92, -0.21], [-0.59, -0.21, -2.18]]}, {"site": "O5", "mean": -1.54, "tensor": [[-2.45, -0.02, 0.14], [0.01, -1.0, -0.21], [0.14, -0.25, -1.16]]}, {"site": "O6", "mean": -1.56, "tensor": [[-1.45, 0.3, 0.45], [0.24, -0.97, -0.29], [0.42, -0.33, -2.25]]}, {"site": "O7", "mean": -1.55, "tensor": [[-1.51, 0.28, 0.46], [0.3, -0.95, -0.32], [0.46, -0.27, -2.18]]}, {"site": "O8", "mean": -1.55, "tensor": [[-2.47, -0.05, 0.15], [0, -1.0, -0.21], [0.09, -0.23, -1.18]]}, {"site": "O9", "mean": -1.54, "tensor": [[-1.74, -0.35, -0.64], [-0.28, -0.94, -0.18], [-0.54, -0.13, -1.94]]}]}, "structure": {"cell": {"a": 4.819, "b": 6.019, "c": 12.374, "alpha": 100.4, "beta": 89.61, "gamma": 113.69}, "sites": [["Ca", "1a", 0, 0, 0], ["Ca", "2i", 0.345, 0.6661, 0.6697], ["Mg", "2i", 0.3316, 0.6682, 0.166], ["Fe", "1b", 0, 0, 0.5], ["C", "2i", 0.0127, 0.0151, 0.7496], ["C", "2i", 0.3234, 0.6466, 0.9192], ["C", "2i", 0.3368, 0.6867, 0.4134], ["O", "2i", 0.0678, 0.9089, 0.6574], ["O", "2i", 0.0721, 0.691, 0.4225], ["O", "2i", 0.1254, 0.5664, 0.8367], ["O", "2i", 0.2113, 0.0989, 0.8322], ["O", "2i", 0.2457, 0.9711, 0.2393], ["O", "2i", 0.2648, 0.7439, 0.0129], ["O", "2i", 0.4063, 0.5995, 0.3198], ["O", "2i", 0.4155, 0.3617, 0.0932], ["O", "2i", 0.4756, 0.2383, 0.5014]], "relaxed_in": "r²SCAN+U (U = 2.5 eV on Fe)", "starting_structure": "a calculated one from the Materials Project"}, "ground_state": {"method": "r²SCAN+U", "program": "dft", "energy_above_hull_meV_per_atom": 0, "magnetic_order": "antiferromagnetic"}, "run_times": {"this_property": ["HSE06 single point (60 atoms, 6 k-points, spin-polarised): 27 min on 16 vCPUs (AMD EPYC).", "HSE06 DFPT permittivity and Born charges with their ground state (60 atoms, 6 k-points, further k-points of its own for the field's response, spin-polarised): 9.9 min on 32 vCPUs (AMD EPYC).", "Together these used 13 vCPU-hours."]}}